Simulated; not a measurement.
{"formula": "Ni(SCN)2", "space_group": "C2/m", "property": "phonon spectrum", "method": {"name": "harmonic phonons by finite displacements in r²SCAN+rVV10", "program": "The DFT code for the forces and phonopy 4.13 for the interpolation, with our own scripts for the force constants and sums", "known_error": "In our tests of r²SCAN on magnetic insulators, mostly with a U, the highest optical frequency at Γ, without any longitudinal shift, was typically 1% from the measured one and at worst 35% (17 crystals), and the entropy, which lacks the spins' part, up to 22% too low (4)."}, "notes": ["The force constants are from frozen waves at 6 distinct wavevectors, on a superlattice that is at least 7 Å across.", "The LO–TO splitting is from Born charges and ε∞ found by perturbation theory with PBEsol+U, on the crystal as relaxed in PBEsol+U, with a U of 6.2 eV on Ni, so the longitudinal modes and the highest frequency are less sure than the rest.", "The optical frequencies at Γ are without the shift of the longitudinal modes.", "The sums over the modes are given whether or not the crystal survives to each temperature, and leave out anharmonicity, thermal expansion and the spins' part.", "An instability between the calculated wavevectors could be missed, as could a weak one to a uniform strain.", "The Debye temperature is that of a Debye spectrum with the same mean frequency, and can lie far from the usual one, which rests on the sound waves.", "The dispersion's lines are in the reciprocal axes of the conventional cell, and run from Γ up to the wave that doubles the primitive cell. A point with * is interpolated, which is least sure for the lowest branches, and can make a real mode imaginary. At ζ = 0 the longitudinal modes have their shift for that direction. On a superlattice under 10 Å across, a low mode with * can be off by half or more, as one was in our test of HfVGe.", "Wavevectors q are in the reciprocal axes of the conventional cell.", "The remaining notes are on the crystal's structure and ground state.", "Without a U, the gap in r²SCAN+rVV10 of a compound with moments on an open d shell can be several times too narrow.", "r²SCAN+rVV10 can choose the wrong magnetic order, or give one to a crystal that really has none."], "caution": "Some of these results are doubtful; see the notes after them.", "structure": {"cell": {"a": 10.399, "b": 3.607, "c": 6.087, "beta": 106.73}, "sites": [["Ni", "2a", 0, 0, 0], ["C", "4i", 0.2347, 0, 0.7869], ["N", "4i", 0.1327, 0, 0.8304], ["S", "4i", 0.3812, 0, 0.7349]], "relaxed_in": "r²SCAN+rVV10", "starting_structure": "a measured one from the Crystallography Open Database"}, "values": {"has_imaginary_modes": false, "highest_frequency_cm-1": 2221, "optical_frequencies_at_gamma_cm-1": [153, 167, 179, 190, 197, 200, 223, 243, 267, 324, 454, 459, 462, 464, 807, 813, 2187, 2189], "highest_longitudinal_frequency_at_gamma_cm-1": 2221, "frequencies_at_zone_boundary_cm-1": {"q = (0, 0, 1/2)": [25, 40, 63, 145, 171, 177, 190, 200, 203, 222, 243, 259, 326, 454, 456, 463, 469, 807, 813, 2180, 2195], "q = (1, 0, 1/2)": [59, 70, 142, 162, 179, 183, 195, 204, 230, 250, 256, 263, 328, 435, 442, 454, 477, 789, 799, 2200, 2202], "q = (1, 0, 0)": [62, 79, 132, 138, 185, 189, 204, 208, 234, 250, 251, 263, 331, 436, 450, 453, 466, 790, 799, 2192, 2210], "q = (1/2, 1/2, 1/2)": [96, 114, 136, 141, 172, 177, 204, 205, 234, 250, 257, 269, 325, 444, 457, 468, 470, 796, 802, 2181, 2184], "q = (1/2, 1/2, 0)": [106, 114, 142, 150, 164, 183, 196, 207, 233, 249, 254, 268, 325, 441, 456, 471, 474, 796, 802, 2182, 2183]}, "dispersion_cm-1": {"(ζ, 0, 0)": {"ζ = 0": [0, 0, 0, 153, 167, 179, 197, 200, 204, 223, 246, 267, 333, 454, 459, 462, 464, 808, 813, 2189, 2218], "ζ = 1/4*": [20, 23, 65, 149, 168, 189, 190, 204, 206, 226, 247, 264, 334, 452, 458, 461, 464, 805, 811, 2190, 2217], "ζ = 1/2*": [43, 44, 122, 141, 174, 175, 207, 208, 213, 235, 250, 259, 335, 445, 455, 458, 465, 798, 807, 2190, 2214], "ζ = 3/4*": [57, 67, 134, 145, 176, 181, 206, 208, 230, 246, 252, 259, 333, 439, 452, 455, 466, 792, 801, 2191, 2212], "ζ = 1": [62, 79, 132, 138, 185, 189, 204, 208, 234, 250, 251, 263, 331, 436, 450, 453, 466, 790, 799, 2192, 2210]}, "(0, ζ, 0)": {"ζ = 0": [0, 0, 0, 153, 179, 190, 197, 200, 200, 226, 243, 267, 324, 457, 459, 462, 464, 807, 813, 2187, 2189], "ζ = 1/4*": [52, 67, 95, 167, 177, 179, 192, 207, 211, 244, 245, 262, 325, 453, 455, 469, 469, 806, 808, 2183, 2186], "ζ = 1/2*": [99, 125, 126, 151, 182, 183, 192, 213, 223, 251, 252, 264, 327, 447, 451, 472, 473, 797, 801, 2181, 2184], "ζ = 3/4*": [85, 109, 146, 152, 172, 192, 197, 216, 228, 244, 258, 262, 329, 444, 445, 465, 467, 791, 798, 2186, 2197], "ζ = 1": [62, 79, 132, 138, 185, 189, 204, 208, 234, 250, 251, 263, 331, 436, 450, 453, 466, 790, 799, 2192, 2210]}, "(0, 0, ζ)": {"ζ = 0": [0, 0, 0, 153, 167, 179, 197, 197, 200, 223, 246, 267, 324, 454, 461, 462, 464, 807, 813, 2187, 2189], "ζ = 1/8*": [10, 15, 23, 152, 168, 179, 194, 200, 200, 223, 246, 266, 324, 454, 460, 462, 465, 807, 813, 2185, 2191], "ζ = 1/4*": [18, 28, 43, 149, 170, 178, 191, 200, 202, 223, 245, 263, 325, 454, 458, 463, 467, 807, 813, 2182, 2193], "ζ = 3/8*": [23, 37, 58, 146, 171, 177, 190, 200, 203, 222, 244, 260, 326, 454, 457, 463, 468, 807, 813, 2181, 2195], "ζ = 1/2": [25, 40, 63, 145, 171, 177, 190, 200, 203, 222, 243, 259, 326, 454, 456, 463, 469, 807, 813, 2180, 2195]}}, "density_of_states": {"bin_width_cm-1": 200, "percent_of_modes": [33, 29, 19, 4, 5, 0, 0, 0, 0, 0, 8, 1]}, "mean_frequency_cm-1": 491, "mean_frequency_by_element_cm-1": {"Ni": 182, "C": 755, "N": 601, "S": 272}, "debye_temperature_of_the_mean_frequency_K": 942, "widest_gap_cm-1": 1366, "branch_groups": [{"branches": 12, "range_cm-1": [0, 269], "kinetic_energy_percent": {"S": 40, "N": 28, "Ni": 20, "C": 12}}, {"branches": 1, "range_cm-1": [324, 337], "kinetic_energy_percent": {"Ni": 55, "S": 24, "N": 11, "C": 10}}, {"branches": 4, "range_cm-1": [435, 477], "kinetic_energy_percent": {"C": 70, "N": 24}}, {"branches": 2, "range_cm-1": [789, 813], "kinetic_energy_percent": {"N": 39, "S": 37, "C": 24}}, {"branches": 2, "range_cm-1": [2179, 2221], "kinetic_energy_percent": {"C": 59, "N": 41}}], "zero_point_energy_meV_per_atom": 91.3, "vibrational_free_energy_meV_per_atom": {"50 K": 91, "100 K": 89, "200 K": 79, "298 K": 61, "600 K": -27, "1000 K": -196}, "vibrational_entropy_J_per_K_mol_atoms": {"50 K": 1.5, "100 K": 5.5, "200 K": 13.9, "298 K": 20.7, "600 K": 34.7, "1000 K": 46.1}, "isochoric_heat_capacity_J_per_K_mol_atoms": {"50 K": 3.2, "100 K": 8.9, "200 K": 15.3, "298 K": 18.3, "600 K": 21.5, "1000 K": 23.1}, "isochoric_specific_heat_at_298_K_J_per_g_K": 0.731, "mean_on_site_force_constant_N_per_m": {"Ni": 150, "C": 774, "N": 663, "S": 231}, "rms_displacement_along_one_axis_at_298_K_Å": {"Ni": 0.107, "C": 0.109, "N": 0.119, "S": 0.11}, "rms_displacement_along_one_axis_at_0_K_Å": {"Ni": 0.047, "C": 0.063, "N": 0.067, "S": 0.055}, "rms_displacement_by_axis_at_298_K_Å": {"Ni": {"a": 0.087, "b": 0.11, "c": 0.116}, "C": {"a": 0.091, "b": 0.115, "c": 0.115}, "N": {"a": 0.092, "b": 0.13, "c": 0.126}, "S": {"a": 0.093, "b": 0.117, "c": 0.115}}}, "ground_state": {"method": "r²SCAN+rVV10", "program": "dft", "energy_above_hull_meV_per_atom": 313, "magnetic_order": "antiferromagnetic"}, "notes_on_the_results": {"notes": ["The zone's boundary is listed only where a wave doubles the cell. The softest mode there has 36% of its kinetic energy on S, 34% on Ni, 16% on N and 14% on C, and moves the atoms mostly along a.", "The displacements are rough, since they rest on long waves that slide layers, chains or molecules past one another.", "The forces are those of its calculated antiferromagnetic order at 0 K."]}, "run_times": {"this_property": ["r²SCAN+rVV10 single point, 65 runs (spin-polarised): from 9 s (14 atoms, 144 k-points) to 42 s (28 atoms, 72 k-points) on 16 vCPUs, summing to 29 min.", "PBEsol+U single point (14 atoms, 54 k-points, spin-polarised): 12 s on 4 vCPUs (AMD EPYC).", "PBEsol+U relaxation, 3 runs (14 atoms, spin-polarised): from 9 s (54 k-points, 2 steps) to 14 s (54 k-points, 10 steps) on 16 vCPUs (AMD EPYC), summing to 35 s.", "PBEsol+U single point with band energies, 3 runs (14 atoms, 180 k-points, spin-polarised): from 11 s (bands at 42 k-points) to 16 s (bands at 104 k-points) on 16 vCPUs (AMD EPYC), summing to 40 s.", "PBEsol+U DFPT permittivity and Born charges with their ground state (14 atoms, 80 k-points, further k-points of its own for the field's response, spin-polarised): 25 s on 16 vCPUs (AMD EPYC).", "phonopy, phonon spectrum and thermal properties from given force constants (7 atoms): 2 s on 4 vCPUs (AMD EPYC).", "phonopy, phonon density of states from given force constants (7 atoms): 2 s on 4 vCPUs (AMD EPYC).", "phonopy, phonon dispersion from given force constants (7 atoms): 1 s on 4 vCPUs (AMD EPYC).", "Together these used 8.2 vCPU-hours."]}}